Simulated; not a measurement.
{"formula": "Tc2Br3F3", "space_group": "P2/c", "property": "Bader charges", "method": {"name": "r²SCAN+rVV10, with Bader's analysis of the density", "program": "our DFT code", "known_error": "In our tests on over 100 crystals, our DFT code's and VASP's mean charges of an element differed by 0.01 e in the median, and by about 0.3 e at most, in perchlorates, where our DFT code's match a calculation with all the electrons."}, "notes": ["A Bader charge is not an oxidation state: in a salt it's usually smaller, and in an alloy it also counts how the atoms share the space.", "Our own script averages the atoms' charges, and gives any maximum of the density on a bond between two like atoms of a non-metal or metalloid to those atoms.", "The remaining notes are on the crystal's structure and ground state.", "Without a U, the gap in r²SCAN+rVV10 of a compound with moments on an open d shell can be several times too narrow.", "r²SCAN+rVV10 can choose the wrong magnetic order, or give one to a crystal that really has none."], "caution": "The crystal's structure or ground state is in some doubt; see the notes after the results.", "values": {"mean_charges_e": {"Tc": 1.45, "Br": -0.31, "F": -0.65}, "mean_basin_volumes_Å3": {"Tc": 13.4, "Br": 34.2, "F": 13.4}}, "structure": {"cell": {"a": 4.548, "b": 7.898, "c": 10.865, "beta": 112.04}, "sites": [["Tc", "4g", 0.4145, 0.0873, 0.3301], ["Br", "2e", 0, 0.8507, 0.25], ["Br", "4g", 0.3298, 0.3426, 0.0637], ["F", "2e", 0, 0.2202, 0.25], ["F", "4g", 0.2984, 0.063, 0.5443]], "relaxed_in": "r²SCAN+rVV10", "starting_structure": "a calculated one from the Alexandria database"}, "ground_state": {"method": "r²SCAN+rVV10", "program": "our DFT code", "energy_above_hull_meV_per_atom": 64, "magnetic_order": "antiferromagnetic"}, "notes_on_the_results": {"notes": ["The basins leave out 6% of the cell, where the density is under 0.001 electrons per bohr³.", "The remaining notes are on the crystal's structure and ground state.", "The crystal's relaxation began in space group P-1 with 16 atoms in the primitive cell, and ended within 0.03 Å of the higher symmetry of space group P2/c.", "Started from a learned potential's guess instead, DFT relaxes the crystal into another form, with space group P-1 and 21.83 Å³ per atom, which is 8 meV per atom lower, and which the energy above the hull doesn't count."]}, "run_times": {"this_property": ["Our DFT code, r²SCAN+rVV10 single point with Bader charges (16 atoms, 108 k-points, spin-polarised): 88 s on 16 vCPUs (Intel Xeon)."]}}